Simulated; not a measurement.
{"series": "Core levels after adsorption of tBuCOOH on hydroxylated crystalline oxides", "what_changes": "the oxide", "about": "These values are gathered from the members' own records, and the series may have further members that aren't given here. A pair of members is compared in the methods that have both. The methods disagree on it if two put it in opposite orders, each by more than any stated margin, and it's otherwise too close to tell if one is within that margin. Signs are counted likewise. A percentage is null where the mean size is within the margin. Agreement between methods doesn't show that they're right.", "quantities": [{"quantity": "O 1s binding energy from the clean face's vacuum level, in eV", "methods_and_checks": ["Plane-wave PAW DFT in VASP 6.6.1, as the difference of total energies with and without a core hole, corrected on a surface for the hole's periodic images. Each functional takes the same structure, which r²SCAN+rVV10 in our DFT code relaxed, mostly from a learned potential's proposal. Each element's binding energies are tied to one measured line, so the functionals' agreement on their size shows little, and it's their changes between members that test them. The runs have a frozen core, and on our test molecules r²SCAN's 2p shifts of Al, Si, P and S were on average 6 to 7% larger than all-electron PySCF's, by up to 0.6 eV, and some metals' were off by as large a share or more. A small shift whose initial- and final-state parts nearly cancel can be off by a larger one. A member with unlike atoms of an element gives the sort that its note names. Unless the quantity names an element, that atom can be of another element from one member to the next, as the one that binds comes first. Outside metals each face has its own zero, its vacuum level, so a change of binding energy between faces includes that of their potentials, and spectra wouldn't show it as it stands. Members can differ in their site and coverage, and their own records have the known errors."], "members": [{"member": "hydroxylated α-Al₂O₃(0001), with 15.3 bridging OH per nm²", "note": "1s of O in tBuCOOH (which has no bond to the surface), bonded to H and C", "r²SCAN": 537.37, "HSE06": 537.35, "PBEsol": 537.35}, {"member": "α-cristobalite SiO₂(101) with 4.9 single silanols per nm²", "note": "1s of O in tBuCOOH (which has no bond to the surface), bonded to C; its sort is unchecked against measurements", "r²SCAN": 538.01, "HSE06": 537.99, "PBEsol": 538.05}, {"member": "hydroxylated monoclinic ZrO₂(-111), with 4.5 bridging OH per nm²", "note": "1s of O in tBuCOOH, bonded to C, and to Zr of the surface; its sort is unchecked against measurements", "r²SCAN": 537.14, "HSE06": 537.15, "PBEsol": 537.15}, {"member": "hydroxylated monoclinic HfO₂(-111), with 2.3 terminal OH and 2.3 bridging OH per nm²", "note": "1s of O in tBuCOOH, bonded to C, and to Hf of the surface; its sort is unchecked against measurements", "r²SCAN": 537.28, "HSE06": 537.25, "PBEsol": 537.3}]}, {"quantity": "shift from free tBuCOOH's O bonded to H and C, in eV", "methods_and_checks": ["Plane-wave PAW DFT in VASP 6.6.1, as the difference of total energies with and without a core hole, corrected on a surface for the hole's periodic images. Each functional takes the same structure, which r²SCAN+rVV10 in our DFT code relaxed, mostly from a learned potential's proposal. Each element's binding energies are tied to one measured line, so the functionals' agreement on their size shows little, and it's their changes between members that test them. The runs have a frozen core, and on our test molecules r²SCAN's 2p shifts of Al, Si, P and S were on average 6 to 7% larger than all-electron PySCF's, by up to 0.6 eV, and some metals' were off by as large a share or more. A small shift whose initial- and final-state parts nearly cancel can be off by a larger one. A member with unlike atoms of an element gives the sort that its note names. Unless the quantity names an element, that atom can be of another element from one member to the next, as the one that binds comes first. Outside metals each face has its own zero, its vacuum level, so a change of binding energy between faces includes that of their potentials, and spectra wouldn't show it as it stands. Members can differ in their site and coverage, and their own records have the known errors."], "members": [{"member": "hydroxylated α-Al₂O₃(0001), with 15.3 bridging OH per nm²", "note": "1s of O in tBuCOOH (which has no bond to the surface), bonded to H and C; counted from free tBuCOOH's O bonded to H and C", "r²SCAN": -2.45, "HSE06": -2.49, "PBEsol": -2.48}, {"member": "α-cristobalite SiO₂(101) with 4.9 single silanols per nm²", "note": "1s of O in tBuCOOH (which has no bond to the surface), bonded to H and C; counted from free tBuCOOH's O bonded to H and C; its sort is unchecked against measurements", "r²SCAN": -0.46, "HSE06": -0.46, "PBEsol": -0.51}, {"member": "hydroxylated monoclinic ZrO₂(-111), with 4.5 bridging OH per nm²", "note": "1s of O in tBuCOOH, bonded to H and C; counted from free tBuCOOH's O bonded to H and C; its sort is unchecked against measurements", "r²SCAN": -1.67, "HSE06": -1.66, "PBEsol": -1.73}, {"member": "hydroxylated monoclinic HfO₂(-111), with 2.3 terminal OH and 2.3 bridging OH per nm²", "note": "1s of O in tBuCOOH, bonded to H and C; counted from free tBuCOOH's O bonded to H and C; its sort is unchecked against measurements", "r²SCAN": -1.78, "HSE06": -1.8, "PBEsol": -1.82}], "agreement": {"margin": 0.1, "all methods": {"on_each_member's_sign": {"agree": 4, "disagree": 0}, "on_each_pair's_order": {"agree": 5, "disagree": 0, "too_close_to_tell": 1}}, "HSE06 against r²SCAN": {"on_each_member's_sign": {"agree": 4, "disagree": 0}, "on_each_pair's_order": {"agree": 6, "disagree": 0}, "mean_difference": -0.0125, "mean_absolute_difference_as_percent_of_the_mean_size": 1.1, "mean_absolute_difference_in_changes_between_members_as_percent_of_their_mean_size": 2.8}, "PBEsol against r²SCAN": {"on_each_member's_sign": {"agree": 4, "disagree": 0}, "on_each_pair's_order": {"agree": 5, "disagree": 0, "too_close_to_tell": 1}, "mean_difference": -0.045, "mean_absolute_difference_as_percent_of_the_mean_size": 2.8, "mean_absolute_difference_in_changes_between_members_as_percent_of_their_mean_size": 1.6}}}, {"quantity": "C 1s binding energy from the clean face's vacuum level, in eV", "methods_and_checks": ["Plane-wave PAW DFT in VASP 6.6.1, as the difference of total energies with and without a core hole, corrected on a surface for the hole's periodic images. Each functional takes the same structure, which r²SCAN+rVV10 in our DFT code relaxed, mostly from a learned potential's proposal. Each element's binding energies are tied to one measured line, so the functionals' agreement on their size shows little, and it's their changes between members that test them. The runs have a frozen core, and on our test molecules r²SCAN's 2p shifts of Al, Si, P and S were on average 6 to 7% larger than all-electron PySCF's, by up to 0.6 eV, and some metals' were off by as large a share or more. A small shift whose initial- and final-state parts nearly cancel can be off by a larger one. A member with unlike atoms of an element gives the sort that its note names. Unless the quantity names an element, that atom can be of another element from one member to the next, as the one that binds comes first. Outside metals each face has its own zero, its vacuum level, so a change of binding energy between faces includes that of their potentials, and spectra wouldn't show it as it stands. Members can differ in their site and coverage, and their own records have the known errors."], "members": [{"member": "hydroxylated α-Al₂O₃(0001), with 15.3 bridging OH per nm²", "note": "1s of C in tBuCOOH (which has no bond to the surface), bonded to 2 O and C; its own record has a doubt. Its energy was slow to settle, probably as electrons drifted into a level that the hole pulls down, so every functional's value may include some or all of that transfer. Its values, but for PBEsol's, are from a second start, which stops sooner, with less transfer of electrons, and where a transfer is real the first may be the better.", "HSE06": 293.37, "PBEsol": 292.97}, {"member": "α-cristobalite SiO₂(101) with 4.9 single silanols per nm²", "note": "1s of C in tBuCOOH (which has no bond to the surface), bonded to 2 O and C; its sort is unchecked against measurements", "r²SCAN": 294.72, "HSE06": 294.99, "PBEsol": 294.57}, {"member": "hydroxylated monoclinic ZrO₂(-111), with 4.5 bridging OH per nm²", "note": "1s of C in tBuCOOH, bonded to 2 O and C; its own record has a doubt; its sort is unchecked against measurements. Its energy was slow to settle, probably as electrons drifted into a level that the hole pulls down, so every functional's value may include some or all of that transfer.", "HSE06": 294.12, "PBEsol": 293.58}, {"member": "hydroxylated monoclinic HfO₂(-111), with 2.3 terminal OH and 2.3 bridging OH per nm²", "note": "1s of C in tBuCOOH, bonded to 2 O and C; its own record has a doubt; its sort is unchecked against measurements. Its energy was slow to settle, probably as electrons drifted into a level that the hole pulls down, so every functional's value may include some or all of that transfer.", "HSE06": 294.22, "PBEsol": 293.71}]}, {"quantity": "shift from free tBuCOOH's C bonded to 2 O and C, in eV", "methods_and_checks": ["Plane-wave PAW DFT in VASP 6.6.1, as the difference of total energies with and without a core hole, corrected on a surface for the hole's periodic images. Each functional takes the same structure, which r²SCAN+rVV10 in our DFT code relaxed, mostly from a learned potential's proposal. Each element's binding energies are tied to one measured line, so the functionals' agreement on their size shows little, and it's their changes between members that test them. The runs have a frozen core, and on our test molecules r²SCAN's 2p shifts of Al, Si, P and S were on average 6 to 7% larger than all-electron PySCF's, by up to 0.6 eV, and some metals' were off by as large a share or more. A small shift whose initial- and final-state parts nearly cancel can be off by a larger one. A member with unlike atoms of an element gives the sort that its note names. Unless the quantity names an element, that atom can be of another element from one member to the next, as the one that binds comes first. Outside metals each face has its own zero, its vacuum level, so a change of binding energy between faces includes that of their potentials, and spectra wouldn't show it as it stands. Members can differ in their site and coverage, and their own records have the known errors."], "members": [{"member": "hydroxylated α-Al₂O₃(0001), with 15.3 bridging OH per nm²", "note": "1s of C in tBuCOOH (which has no bond to the surface), bonded to 2 O and C; counted from free tBuCOOH's C bonded to 2 O and C; its own record has a doubt. Its energy was slow to settle, probably as electrons drifted into a level that the hole pulls down, so every functional's value may include some or all of that transfer. Its values, but for PBEsol's, are from a second start, which stops sooner, with less transfer of electrons, and where a transfer is real the first may be the better.", "HSE06": -1.46, "PBEsol": -1.53}, {"member": "α-cristobalite SiO₂(101) with 4.9 single silanols per nm²", "note": "1s of C in tBuCOOH (which has no bond to the surface), bonded to 2 O and C; counted from free tBuCOOH's C bonded to 2 O and C; its sort is unchecked against measurements", "r²SCAN": 0.14, "HSE06": 0.16, "PBEsol": 0.07}, {"member": "hydroxylated monoclinic ZrO₂(-111), with 4.5 bridging OH per nm²", "note": "1s of C in tBuCOOH, bonded to 2 O and C; counted from free tBuCOOH's C bonded to 2 O and C; its own record has a doubt; its sort is unchecked against measurements. Its energy was slow to settle, probably as electrons drifted into a level that the hole pulls down, so every functional's value may include some or all of that transfer.", "HSE06": -0.71, "PBEsol": -0.93}, {"member": "hydroxylated monoclinic HfO₂(-111), with 2.3 terminal OH and 2.3 bridging OH per nm²", "note": "1s of C in tBuCOOH, bonded to 2 O and C; counted from free tBuCOOH's C bonded to 2 O and C; its own record has a doubt; its sort is unchecked against measurements. Its energy was slow to settle, probably as electrons drifted into a level that the hole pulls down, so every functional's value may include some or all of that transfer.", "HSE06": -0.61, "PBEsol": -0.79}]}, {"quantity": "shift from free tBuCOOH's O bonded to C, in eV", "methods_and_checks": ["Plane-wave PAW DFT in VASP 6.6.1, as the difference of total energies with and without a core hole, corrected on a surface for the hole's periodic images. Each functional takes the same structure, which r²SCAN+rVV10 in our DFT code relaxed, mostly from a learned potential's proposal. Each element's binding energies are tied to one measured line, so the functionals' agreement on their size shows little, and it's their changes between members that test them. The runs have a frozen core, and on our test molecules r²SCAN's 2p shifts of Al, Si, P and S were on average 6 to 7% larger than all-electron PySCF's, by up to 0.6 eV, and some metals' were off by as large a share or more. A small shift whose initial- and final-state parts nearly cancel can be off by a larger one. A member with unlike atoms of an element gives the sort that its note names. Unless the quantity names an element, that atom can be of another element from one member to the next, as the one that binds comes first. Outside metals each face has its own zero, its vacuum level, so a change of binding energy between faces includes that of their potentials, and spectra wouldn't show it as it stands. Members can differ in their site and coverage, and their own records have the known errors."], "members": [{"member": "hydroxylated α-Al₂O₃(0001), with 15.3 bridging OH per nm²", "note": "1s of O in tBuCOOH (which has no bond to the surface), bonded to C; counted from free tBuCOOH's O bonded to C", "r²SCAN": -1.46, "HSE06": -1.49, "PBEsol": -1.48}, {"member": "α-cristobalite SiO₂(101) with 4.9 single silanols per nm²", "note": "1s of O in tBuCOOH (which has no bond to the surface), bonded to C; counted from free tBuCOOH's O bonded to C; its sort is unchecked against measurements", "r²SCAN": 0.17, "HSE06": 0.15, "PBEsol": 0.14}, {"member": "hydroxylated monoclinic ZrO₂(-111), with 4.5 bridging OH per nm²", "note": "1s of O in tBuCOOH, bonded to C, and to Zr of the surface; counted from free tBuCOOH's O bonded to C; its sort is unchecked against measurements", "r²SCAN": -0.69, "PBEsol": -0.76}, {"member": "hydroxylated monoclinic HfO₂(-111), with 2.3 terminal OH and 2.3 bridging OH per nm²", "note": "1s of O in tBuCOOH, bonded to C, and to Hf of the surface; counted from free tBuCOOH's O bonded to C; its sort is unchecked against measurements", "r²SCAN": -0.56, "HSE06": -0.59, "PBEsol": -0.62}]}, {"quantity": "shift from free tBuCOOH's C bonded to 3 H and C, in eV", "methods_and_checks": ["Plane-wave PAW DFT in VASP 6.6.1, as the difference of total energies with and without a core hole, corrected on a surface for the hole's periodic images. Each functional takes the same structure, which r²SCAN+rVV10 in our DFT code relaxed, mostly from a learned potential's proposal. Each element's binding energies are tied to one measured line, so the functionals' agreement on their size shows little, and it's their changes between members that test them. The runs have a frozen core, and on our test molecules r²SCAN's 2p shifts of Al, Si, P and S were on average 6 to 7% larger than all-electron PySCF's, by up to 0.6 eV, and some metals' were off by as large a share or more. A small shift whose initial- and final-state parts nearly cancel can be off by a larger one. A member with unlike atoms of an element gives the sort that its note names. Unless the quantity names an element, that atom can be of another element from one member to the next, as the one that binds comes first. Outside metals each face has its own zero, its vacuum level, so a change of binding energy between faces includes that of their potentials, and spectra wouldn't show it as it stands. Members can differ in their site and coverage, and their own records have the known errors."], "members": [{"member": "hydroxylated α-Al₂O₃(0001), with 15.3 bridging OH per nm²", "note": "1s of C in tBuCOOH (which has no bond to the surface), bonded to 3 H and C; counted from free tBuCOOH's C bonded to 3 H and C. Of its like atoms that share a line, only the one with the hole gives the shift. They differ in the gas, so a step to another member can include a change of atom.", "r²SCAN": -0.93, "HSE06": -0.92, "PBEsol": -0.97}, {"member": "α-cristobalite SiO₂(101) with 4.9 single silanols per nm²", "note": "1s of C in tBuCOOH (which has no bond to the surface), bonded to 3 H and C; counted from free tBuCOOH's C bonded to 3 H and C; its sort is unchecked against measurements. Of its like atoms that share a line, only the one with the hole gives the shift. They differ in the gas, so a step to another member can include a change of atom.", "r²SCAN": -0.11, "HSE06": -0.1, "PBEsol": -0.15}, {"member": "hydroxylated monoclinic ZrO₂(-111), with 4.5 bridging OH per nm²", "note": "1s of C in tBuCOOH, bonded to 3 H and C; counted from free tBuCOOH's C bonded to 3 H and C (the mean of 3 such atoms, at 290.60 eV in r²SCAN, which lie from 290.44 to 290.69); its sort is unchecked against measurements", "r²SCAN": -0.44, "HSE06": -0.41, "PBEsol": -0.5}, {"member": "hydroxylated monoclinic HfO₂(-111), with 2.3 terminal OH and 2.3 bridging OH per nm²", "note": "1s of C in tBuCOOH, bonded to 3 H and C; counted from free tBuCOOH's C bonded to 3 H and C (the mean of 3 such atoms, at 290.60 eV in r²SCAN, which lie from 290.44 to 290.69); its sort is unchecked against measurements", "r²SCAN": -0.67, "HSE06": -0.65, "PBEsol": -0.74}], "agreement": {"margin": 0.1, "all methods": {"on_each_member's_sign": {"agree": 3, "disagree": 0, "too_close_to_tell": 1}, "on_each_pair's_order": {"agree": 6, "disagree": 0}}, "HSE06 against r²SCAN": {"on_each_member's_sign": {"agree": 3, "disagree": 0, "too_close_to_tell": 1}, "on_each_pair's_order": {"agree": 6, "disagree": 0}, "mean_difference": 0.0175, "mean_absolute_difference_as_percent_of_the_mean_size": 3.3, "mean_absolute_difference_in_changes_between_members_as_percent_of_their_mean_size": 2.6}, "PBEsol against r²SCAN": {"on_each_member's_sign": {"agree": 4, "disagree": 0}, "on_each_pair's_order": {"agree": 6, "disagree": 0}, "mean_difference": -0.0525, "mean_absolute_difference_as_percent_of_the_mean_size": 9.8, "mean_absolute_difference_in_changes_between_members_as_percent_of_their_mean_size": 4.1}}}, {"quantity": "shift from free tBuCOOH's C bonded to 4 C, in eV", "methods_and_checks": ["Plane-wave PAW DFT in VASP 6.6.1, as the difference of total energies with and without a core hole, corrected on a surface for the hole's periodic images. Each functional takes the same structure, which r²SCAN+rVV10 in our DFT code relaxed, mostly from a learned potential's proposal. Each element's binding energies are tied to one measured line, so the functionals' agreement on their size shows little, and it's their changes between members that test them. The runs have a frozen core, and on our test molecules r²SCAN's 2p shifts of Al, Si, P and S were on average 6 to 7% larger than all-electron PySCF's, by up to 0.6 eV, and some metals' were off by as large a share or more. A small shift whose initial- and final-state parts nearly cancel can be off by a larger one. A member with unlike atoms of an element gives the sort that its note names. Unless the quantity names an element, that atom can be of another element from one member to the next, as the one that binds comes first. Outside metals each face has its own zero, its vacuum level, so a change of binding energy between faces includes that of their potentials, and spectra wouldn't show it as it stands. Members can differ in their site and coverage, and their own records have the known errors."], "members": [{"member": "hydroxylated α-Al₂O₃(0001), with 15.3 bridging OH per nm²", "note": "1s of C in tBuCOOH (which has no bond to the surface), bonded to 4 C; counted from free tBuCOOH's C bonded to 4 C", "r²SCAN": -1.12, "HSE06": -1.11, "PBEsol": -1.16}, {"member": "α-cristobalite SiO₂(101) with 4.9 single silanols per nm²", "note": "1s of C in tBuCOOH (which has no bond to the surface), bonded to 4 C; counted from free tBuCOOH's C bonded to 4 C; its sort is unchecked against measurements", "r²SCAN": -0.06, "HSE06": -0.06, "PBEsol": -0.11}, {"member": "hydroxylated monoclinic ZrO₂(-111), with 4.5 bridging OH per nm²", "note": "1s of C in tBuCOOH, bonded to 4 C; counted from free tBuCOOH's C bonded to 4 C; its sort is unchecked against measurements", "r²SCAN": -0.69, "HSE06": -0.66, "PBEsol": -0.75}, {"member": "hydroxylated monoclinic HfO₂(-111), with 2.3 terminal OH and 2.3 bridging OH per nm²", "note": "1s of C in tBuCOOH, bonded to 4 C; counted from free tBuCOOH's C bonded to 4 C; its sort is unchecked against measurements", "r²SCAN": -0.58, "HSE06": -0.56, "PBEsol": -0.64}], "agreement": {"margin": 0.1, "all methods": {"on_each_member's_sign": {"agree": 3, "disagree": 0, "too_close_to_tell": 1}, "on_each_pair's_order": {"agree": 5, "disagree": 0, "too_close_to_tell": 1}}, "HSE06 against r²SCAN": {"on_each_member's_sign": {"agree": 3, "disagree": 0, "too_close_to_tell": 1}, "on_each_pair's_order": {"agree": 5, "disagree": 0, "too_close_to_tell": 1}, "mean_difference": 0.015, "mean_absolute_difference_as_percent_of_the_mean_size": 2.4, "mean_absolute_difference_in_changes_between_members_as_percent_of_their_mean_size": 3.0}, "PBEsol against r²SCAN": {"on_each_member's_sign": {"agree": 3, "disagree": 0, "too_close_to_tell": 1}, "on_each_pair's_order": {"agree": 6, "disagree": 0}, "mean_difference": -0.0525, "mean_absolute_difference_as_percent_of_the_mean_size": 8.6, "mean_absolute_difference_in_changes_between_members_as_percent_of_their_mean_size": 2.1}}}, {"quantity": "shift from the substrate's own line, of a surface atom that the species has changed, in eV", "methods_and_checks": ["Plane-wave PAW DFT in VASP 6.6.1, as the difference of total energies with and without a core hole, corrected on a surface for the hole's periodic images. Each functional takes the same structure, which r²SCAN+rVV10 in our DFT code relaxed, mostly from a learned potential's proposal. Each element's binding energies are tied to one measured line, so the functionals' agreement on their size shows little, and it's their changes between members that test them. The runs have a frozen core, and on our test molecules r²SCAN's 2p shifts of Al, Si, P and S were on average 6 to 7% larger than all-electron PySCF's, by up to 0.6 eV, and some metals' were off by as large a share or more. A small shift whose initial- and final-state parts nearly cancel can be off by a larger one. A member with unlike atoms of an element gives the sort that its note names. Unless the quantity names an element, that atom can be of another element from one member to the next, as the one that binds comes first. Outside metals each face has its own zero, its vacuum level, so a change of binding energy between faces includes that of their potentials, and spectra wouldn't show it as it stands. Members can differ in their site and coverage, and their own records have the known errors."], "members": [{"member": "hydroxylated monoclinic ZrO₂(-111), with 4.5 bridging OH per nm²", "note": "3d5/2 of surface Zr bonded to 6 O, and to O of the species; its sort is unchecked against measurements", "r²SCAN": -0.11, "HSE06": -0.11, "PBEsol": -0.1}, {"member": "hydroxylated monoclinic HfO₂(-111), with 2.3 terminal OH and 2.3 bridging OH per nm²", "note": "4f7/2 of surface Hf bonded to 6 O, and to O of the species; its sort is unchecked against measurements", "r²SCAN": 0.21, "HSE06": 0.23, "PBEsol": 0.19}], "agreement": {"margin": 0.1, "all methods": {"on_each_member's_sign": {"agree": 1, "disagree": 0, "too_close_to_tell": 1}, "on_each_pair's_order": {"agree": 1, "disagree": 0}}, "HSE06 against r²SCAN": {"on_each_member's_sign": {"agree": 2, "disagree": 0}, "on_each_pair's_order": {"agree": 1, "disagree": 0}, "mean_difference": 0.01, "mean_absolute_difference_as_percent_of_the_mean_size": 6.3, "mean_absolute_difference_in_changes_between_members_as_percent_of_their_mean_size": 6.3}, "PBEsol against r²SCAN": {"on_each_member's_sign": {"agree": 1, "disagree": 0, "too_close_to_tell": 1}, "on_each_pair's_order": {"agree": 1, "disagree": 0}, "mean_difference": -0.005, "mean_absolute_difference_as_percent_of_the_mean_size": 9.4, "mean_absolute_difference_in_changes_between_members_as_percent_of_their_mean_size": 9.4}}}]}